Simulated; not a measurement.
{"formula": "CuMg14ZnO16", "space_group": "Pmmm", "property": "electric field gradients and quadrupole couplings", "method": {"name": "r²SCAN+U (U = 3 eV on Cu)", "program": "dft", "known_error": "In our tests on 74 crystals, none a known magnet or with a U, 83 quadrupole couplings lay typically 10% from the measured ones, but small ones can be far off, and in four salts with nearly degenerate d orbitals Fe's Mössbauer splittings were mostly 1.6 to 3 times too large."}, "notes": ["The gradients are for atoms at rest. Vzz is the tensor's principal value of largest size. A coupling is the size of eQVzz/h, for the isotope's tabulated quadrupole moment Q (Stone, IAEA, INDC(NDS)-0833, 2021). A site's number counts its element's sites in the structure's order.", "The gradients are those of the magnetic state, whose order, uneven filling of the orbitals or slight distortion can give a site a gradient or an asymmetry that the structure's symmetry forbids. Where it makes a site's atoms differ, the largest is given. An NQR line leaves out the hyperfine field of that order, which would split it.", "The remaining notes are on the crystal's structure and ground state.", "In our tests on ten oxides and oxychlorides of divalent Cu, the gap in r²SCAN with a U missed measured ones by 0.4 eV on average, and was from 1.0 too narrow to 0.4 too wide.", "r²SCAN+U can choose the wrong magnetic order, or give one to a crystal that really has none."], "caution": "Some of these results are doubtful; see the notes after them.", "values": {"sites": {"Cu": {"Vzz_1e21_V_per_m2": 21.3, "asymmetry": 0.97, "Vzz_axis": "along b (towards a neighbouring O)", "isotope": "63Cu", "quadrupole_coupling_size_MHz": 113, "highest_NQR_line_MHz": 64.8}, "Mg1": {"Vzz_1e21_V_per_m2": -1.07, "asymmetry": 0.3, "isotope": "25Mg", "quadrupole_coupling_size_MHz": 5.13, "highest_NQR_line_MHz": 1.51}, "Mg2": {"Vzz_1e21_V_per_m2": 0.74, "asymmetry": 0.91, "isotope": "25Mg", "quadrupole_coupling_size_MHz": 3.54, "highest_NQR_line_MHz": 0.951}, "Mg3": {"Vzz_1e21_V_per_m2": 0.157, "asymmetry": 0.57, "isotope": "25Mg", "quadrupole_coupling_size_MHz": 0.754, "highest_NQR_line_MHz": 0.214}, "Mg4": {"Vzz_1e21_V_per_m2": 0.48, "asymmetry": 0.41, "isotope": "25Mg", "quadrupole_coupling_size_MHz": 2.3, "highest_NQR_line_MHz": 0.668}, "Mg5": {"Vzz_1e21_V_per_m2": 0.31, "asymmetry": 0.07, "isotope": "25Mg", "quadrupole_coupling_size_MHz": 1.51, "highest_NQR_line_MHz": 0.454}, "Mg6": {"Vzz_1e21_V_per_m2": 0.37, "asymmetry": 0.96, "isotope": "25Mg", "quadrupole_coupling_size_MHz": 1.78, "highest_NQR_line_MHz": 0.475}, "Mg7": {"Vzz_1e21_V_per_m2": 0.38, "asymmetry": 0.47, "isotope": "25Mg", "quadrupole_coupling_size_MHz": 1.84, "highest_NQR_line_MHz": 0.532}, "Zn": {"Vzz_1e21_V_per_m2": 3.21, "asymmetry": 0.18, "isotope": "67Zn", "quadrupole_coupling_size_MHz": 9.46, "highest_NQR_line_MHz": 2.82}, "O1": {"Vzz_1e21_V_per_m2": 5.96, "asymmetry": 0.12, "isotope": "17O", "quadrupole_coupling_size_MHz": 3.69, "highest_NQR_line_MHz": 1.1}, "O2": {"Vzz_1e21_V_per_m2": 0.45, "asymmetry": 0.95, "isotope": "17O", "quadrupole_coupling_size_MHz": 0.277, "highest_NQR_line_MHz": 0.074}, "O3": {"Vzz_1e21_V_per_m2": 4.49, "asymmetry": 0.12, "isotope": "17O", "quadrupole_coupling_size_MHz": 2.78, "highest_NQR_line_MHz": 0.83}, "O4": {"Vzz_1e21_V_per_m2": 0.34, "asymmetry": 0.35, "isotope": "17O", "quadrupole_coupling_size_MHz": 0.21, "highest_NQR_line_MHz": 0.061}, "O5": {"Vzz_1e21_V_per_m2": 6.06, "asymmetry": 0.03, "isotope": "17O", "quadrupole_coupling_size_MHz": 3.75, "highest_NQR_line_MHz": 1.12}, "O6": {"Vzz_1e21_V_per_m2": -0.35, "asymmetry": 0.07, "isotope": "17O", "quadrupole_coupling_size_MHz": 0.219, "highest_NQR_line_MHz": 0.066}, "O7": {"Vzz_1e21_V_per_m2": 0.64, "asymmetry": 0.31, "isotope": "17O", "quadrupole_coupling_size_MHz": 0.395, "highest_NQR_line_MHz": 0.116}, "O8": {"Vzz_1e21_V_per_m2": 2.37, "asymmetry": 0.09, "isotope": "17O", "quadrupole_coupling_size_MHz": 1.47, "highest_NQR_line_MHz": 0.44}, "O9": {"Vzz_1e21_V_per_m2": 0.21, "asymmetry": 0.66, "isotope": "17O", "quadrupole_coupling_size_MHz": 0.129, "highest_NQR_line_MHz": 0.036}}}, "structure": {"cell": {"a": 4.203, "b": 8.371, "c": 8.485}, "sites": [["Cu", "1a", 0, 0, 0], ["Mg", "1c", 0, 0, 0.5], ["Mg", "1g", 0, 0.5, 0.5], ["Mg", "2o", 0.5, 0.2473, 0], ["Mg", "2p", 0.5, 0.2498, 0.5], ["Mg", "2s", 0.5, 0, 0.2508], ["Mg", "2t", 0.5, 0.5, 0.2496], ["Mg", "4u", 0, 0.2475, 0.2507], ["Zn", "1e", 0, 0.5, 0], ["O", "1b", 0.5, 0, 0], ["O", "1d", 0.5, 0, 0.5], ["O", "1f", 0.5, 0.5, 0], ["O", "1h", 0.5, 0.5, 0.5], ["O", "2m", 0, 0.2413, 0], ["O", "2n", 0, 0.2525, 0.5], ["O", "2q", 0, 0, 0.2607], ["O", "2r", 0, 0.5, 0.2495], ["O", "4v", 0.5, 0.2504, 0.2487]], "relaxed_in": "r²SCAN+U (U = 3 eV on Cu)", "starting_structure": "a calculated one from the Materials Project"}, "ground_state": {"method": "r²SCAN+U", "program": "dft", "energy_above_hull_meV_per_atom": 16, "magnetic_order": "antiferromagnetic"}, "notes_on_the_results": {"notes": ["By Löwdin's projections, Cu's d orbitals hold 9.32 electrons, and dxy + dx²−y² − (dxz + dyz)/2 − dz² is +0.57, with z along the axis of Vzz. These counts move charge from anions to cations, so they compare only between sites with like neighbours, and to about 0.03 electron. A positive imbalance makes Vzz more positive, but uneven p orbitals, which aren't counted, often outweigh it.", "Where the asymmetry is near 1, Vzz's sign and axis say little.", "The remaining notes are on the crystal's structure and ground state.", "The electrons with a U may settle in several states, and this is the lowest that a search found in this cell."]}, "run_times": {"this_property": ["r²SCAN+U single point with electric field gradients (64 atoms, 90 k-points, spin-polarised): 84 s on 16 vCPUs (AMD EPYC).", "r²SCAN+U single point (64 atoms, 90 k-points, spin-polarised): 1.7 min on 16 vCPUs (AMD EPYC).", "Together these used 50 vCPU-minutes."]}}